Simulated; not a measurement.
{"title": "A matched pair for the selective deposition of Ru: Ru(EtCp)₂, with aniline as the inhibitor, on Co(0001) and on SiOCH", "precursor": "Ru(EtCp)₂ [bis(ethylcyclopentadienyl)ruthenium]", "inhibitor": "aniline", "co-reactant": "H₂ [hydrogen]", "series": ["Selective deposition: Ru(EtCp)₂ [bis(ethylcyclopentadienyl)ruthenium], after aniline, on two surfaces. The first is each member in turn, and the second is methylated amorphous SiO₂ (a model of SiOCH), with 2.8 Si–CH₃ and 1.4 OH per nm²", "Selective deposition: Ru(EtCp)₂ [bis(ethylcyclopentadienyl)ruthenium], after each inhibitor, on two surfaces. The first is bare Co(0001), and the second is methylated amorphous SiO₂ (a model of SiOCH), with 2.8 Si–CH₃ and 1.4 OH per nm²"], "method": "Plane-wave PAW DFT, on periodic slabs. Learned potentials quenched any glass and proposed the poses and paths, and r²SCAN+rVV10 refined the lowest, so it gives the structures, bond lengths and charges. The other functionals' energies are single points on those structures, with hybrids only where the slab has a gap. A lower pose or path may exist, and only a few sorts of first reaction were searched. On a layer those were up to three sorts at what is left of the surface, and one attack on the inhibitor.", "known_errors": "Such calculations failed our test of whether they predict a measured selectivity. A kinetic rule, which we fixed beforehand, turned their energies into a call of growth on one surface, on the other, or with no selectivity. It was right for 22 of 50 published cases (44%), where always saying “no selectivity” is right for 25. Of the 25 selective cases it got 6 and had 3 backwards, and it called 9 of the other 25 selective. Where all the functionals agreed it was right for 19 of 38. On 24 further cases it got 11, as does that same guess. This tests the slabs, the energies and that rule together, and says nothing of any one energy's accuracy. The simpler comparisons of rates that are given here weren't tested themselves, and neither they nor the methods' agreement should be read as a forecast of whether or where a film grows. Each surface is one small, ideal patch, which is taken to stay as it is. A rate is that of the most reactive site that was found, however scarce, so a face with few such sites can seem as reactive as one with many. Steps, grain boundaries, dirt, later reactions, the precursor's decomposition in the gas and the growth of nuclei are left out, so a ratio of first steps' rates isn't a film's selectivity. This method's transition states missed our check against measurements: r²SCAN+rVV10 put 18 of 19, mostly of small molecules on silicon and metals, lower against the gas than experiments do, and was off by 0.38 eV on average (76% of their mean size, or 3.7 decades in a rate at 250 °C), and rev-vdW-DF2 by 0.30 eV (59%). A second check judged r²SCAN+rVV10's mean errors by pass marks that we fixed beforehand. Its measurements are mostly of small molecules, and its desorptions mostly of weakly bound ones, near 200 K. The 55 free-energy barriers to desorption from metals were 22% off, mostly too high, which passes, but is no better than guessing one value for all (rev-vdW-DF2 was 30% off, mostly too low, and misses). Without Au and Ag r²SCAN+rVV10's error is 32%, which would miss. The 31 on bare oxides and graphite were 18% off, which passes (rev-vdW-DF2 was 29% off, and misses). The 20 prefactors of desorption were 1.5 decades off, mostly too high, which only just passes, but is no better than guessing one value for all. The 16 free-energy barriers to a first reaction on metals were 26% off, mostly too low, which misses (rev-vdW-DF2 was 26% off, mostly too low, and misses). The 14 free-energy barriers to a layer's decomposition on metals were 51% off, mostly too high, which misses, and is no better than guessing one value for all (rev-vdW-DF2 was 50% off, and misses). The worst was four times too high, in a perfect layer that left its fragments no free site, and 3 more layers gave no value. The 10 chances that a precursor reacts at a collision were 4.2 decades off, too high in 8, which misses, and is no better than guessing one value for all (rev-vdW-DF2 was 4.0 decades off, too high in 8, and misses). About half of those references are our estimates from the dose that saturates a face, whereas the calculation is for its best site. The 12 chances that H₂ or CH₄ reacts at a collision with a metal were 1.6 decades off, too high in 12, which passes (rev-vdW-DF2 was 1.0 decades off, too high in 10, and passes). The 43 full layers' densities were 27% off, which misses. On metals the outcome was right for 42 of 43 molecules that react on heating, and 18 of 27 that leave whole, which misses. Another 5 of its slowest cases hadn't ended. No rate was checked for a precursor of Mo, Ru or Hf, on a native oxide, or for any precursor on a layer. The SiOCH slab may not be in its lowest form. ", "definitions": "Energies are electronic ones, in eV, with no zero-point term. A binding energy, a top and a reaction energy count from the surface and the molecule apart, and are negative where they lie lower. A reaction's top is its highest saddle, or what stands in for one, and its products may lie higher still. Its barrier is that top above the whole molecule's bound state, as it's given. No barrier was searched between that state and the gas or a path's start, so the desorption barrier is taken as the binding's size. A reaction's values are those of the site where its path was followed, and its product may lie lower at another. A table of the fastest reaction's rates takes each method's own fastest at each temperature. But on a layer each reaction's way in from the gas was followed too, and gives the top where it's the harder step. A layer's loss counts from the intact layer, with any co-reactant apart. It's that of one of the better-held molecules, so a weaker one may go sooner, and the last ones later. A method that has no value for it is given r²SCAN+rVV10's in the fates. Those and the uptakes are a freshly dosed layer's, before any co-reactant. A star marks what is bound to the surface, and ·H a molecule or ligand that has taken up a hydrogen.", "rates": {"about": "Rates are by transition-state theory, from each named method's energies on r²SCAN+rVV10's structures, with a value for each temperature. The spread is the range of the methods' logarithms. rev-vdW-DF2 and optB88-vdW are close kin, so their agreement shows little. Gases are ideal, with their translation, rigid rotation, symmetry number and spin. Calculated vibrations are r²SCAN+rVV10's harmonic ones, of the whole molecule and of the surface's light atoms that it engages. A small imaginary one counts as real, and any under 50 cm⁻¹ is raised to that. Estimated vibrations come from a rule of ours, which turns a gas's rigid motions into soft vibrations and is fitted to calculated ones, so their prefactors are only typical ones. On 919 calculated states, most of them outside that fit, it misses the free energy's thermal part by 12% on average (about 13-fold in a rate at 280 °C), and by far more with bulky ligands, so it's shifted to match a like calculated state where there is one. For a bulky precursor that is bonded or reacting on an insulator's layer, that shift instead comes from fits of ours to how tightly its structure is held, made on about 4,000 calculated states. With each face left out in turn, they miss those states' thermal part by 5% on average (about threefold in a rate at 250 °C). They're less sure in the most crowded states, and at a top that is no saddle. On a conductor's layer the same fits are used, and are less sure, since they were made on insulators. They're corrected there by half of their mean miss on the clean face, for that precursor or else for others. Every site is taken to cover 0.2 nm², to match the calculated one, to ignore its neighbours and to trap each molecule that strikes it while it's empty. Desorption follows from that by detailed balance. “At once” marks a constant over kT/h, about 10¹³ s⁻¹, where this theory fails and no spread is given. A reaction's rate is how fast an unreacted site is converted for good, if that were its only reaction. A product can fall back until its by-product leaves, or until a further step uses it up, which is assumed to take a second. Only the time that a site spends unreacted is counted, so a rate can exceed that step's. A layer's group that leaves as a molecule counts as lost only once it's in the gas. An H atom that splits off an arriving molecule on a metal is assumed not to return. The rate includes the wait for a molecule, so it can't exceed the collisions, and methods that all reach that limit may still differ on the barrier. Tunnelling, other conformers and a weakly bound molecule's free gliding are left out, so the spread isn't the whole error. These are single steps on an ideal face, and not rates of growth.", "celsius": [150, 250, 350], "pressures_Pa": {"precursor": 10, "inhibitor": 100, "co-reactant": 100}}, "surfaces": {"Co(0001)": {"is": "bare Co(0001)", "work_function_eV": {"r²SCAN+rVV10": 5.11}}, "SiOCH": {"is": "methylated amorphous SiO₂ (a model of SiOCH), with 2.8 Si–CH₃ and 1.4 OH per nm²", "note": "This is one patch of 1.5 nm² of one glass, whose sites differ from each other and from other patches'. It has strained small rings, and hollows about 5 Å deep. Its methyls are all on top, where a real low-k film also has them inside, and often pores.", "slab's_band_edges_from_the_vacuum_eV": {"r²SCAN+rVV10": {"highest_filled": -7.73, "lowest_empty": -1.43}, "HSE06-D3(BJ)": {"highest_filled": -8.57, "lowest_empty": -1.24}}}}, "precursor_on_the_clean_surfaces": {"Co(0001)": {"cell": "0.84 nm², 64 atoms before the gas, 3×3 k-points and 510 eV", "doubts": ["Some of these results are doubtful; see the notes after them."], "whole_molecule": {"held_by": "2 bonds between its C and the face's Co", "shortest_distances_Å": {"its C to the face's Co": 2.28}, "its_most_stretched_bond": "C–H, by 4%", "bader_charge_of_the_bound_molecule_e": -0.12, "binding_energy_eV": {"r²SCAN+rVV10": -1.3, "rev-vdW-DF2": -1.02, "optB88-vdW": -1.13, "spread": "0.28 eV (22%)"}, "vibrations": "calculated", "desorption": {"log10_prefactor_per_second_at_250_C": 17.5, "log10_rate_constant_per_second": {"r²SCAN+rVV10": [2.3, 5.3, 7.2], "rev-vdW-DF2": [5.6, 7.9, 9.5], "optB88-vdW": [4.3, 6.9, 8.6], "spread": [3.3, 2.6, 2.3]}}}, "fastest_reaction_by_r²SCAN+rVV10_at_250_C": {"equation": "Ru(EtCp)₂ → Ru(EtCp)* + EtCp*", "doubts": ["Some of these results are doubtful; see the notes after them."], "sort": "scission of its Ru–EtCp bond", "lengths_at_its_top_Å": {"Ru–C, parting": 2.29}, "barrier_eV": {"rev-vdW-DF2": 0.64, "optB88-vdW": 0.68}, "vibrations": "calculated", "log10_prefactor_per_second_at_250_C": 12.4, "notes_on_the_results": {"doubts": ["One of its bonds parts where no saddle was located, so its saddle is that of another stage.", "On its path the molecule comes near its periodic image, so the values include that contact.", "Its reaction energy is that of a lower form of the product, to which no way was calculated."]}}, "other_reactions": [{"equation": "Ru(EtCp)₂ → C₁₄H₁₇Ru* + H*, by C–H scission", "doubts": ["Some of these results are doubtful; see the notes after them."], "notes_on_the_results": {"doubts": ["Its saddle is very loose, or another motion's.", "On its path the molecule comes near its periodic image, so the values include that contact."]}}], "notes_on_the_results": {"doubts": ["The bound molecule comes within 2.6 Å of its periodic image, so its energy includes that contact.", "The lowest pose, at -1.28 eV in r²SCAN+rVV10, has one of the molecule's own bonds open. It isn't taken as the bound molecule, as a reaction's path opens such a bond on its way. That can be easy, and a molecule that settles in that pose is held more firmly, and may face higher barriers, than is given."]}}, "SiOCH": {"cell": "1.45 nm², 109 atoms before the gas, 1×1 k-points and 540 eV", "whole_molecule": {"held_by": "no bond or hydrogen bond, going by distances", "shortest_distances_Å": {"its C to the face's H": 2.1}, "bader_charge_of_the_bound_molecule_e": 0.03, "binding_energy_eV": {"r²SCAN+rVV10": -0.84, "rev-vdW-DF2": -0.77, "optB88-vdW": -1.1, "HSE06-D3(BJ)": -0.97, "ωB97M-V": -0.9, "spread": "0.33 eV (39%)"}, "vibrations": "calculated", "desorption": {"log10_prefactor_per_second_at_250_C": 17.3, "log10_rate_constant_per_second": {"r²SCAN+rVV10": [8.6, 10.3, 11.4], "rev-vdW-DF2": [9.3, 10.9, 11.9], "optB88-vdW": [5.5, 7.8, 9.3], "HSE06-D3(BJ)": [7.0, 9.0, 10.3], "ωB97M-V": [7.8, 9.6, 10.8], "spread": [3.8, 3.1, 2.6]}}}, "fastest_reaction_by_r²SCAN+rVV10_at_250_C": {"equation": "O–H* + Ru(EtCp)₂ → O–Ru(EtCp)* + EtCpH", "doubts": ["Some of these results are doubtful; see the notes after them."], "sort": "exchange of its EtCp with the face's O–H", "lengths_at_its_top_Å": {"O–H, parting": 1.24, "H–C, forming": 1.35, "Ru–O, forming": 2.17}, "barrier_eV": {"r²SCAN+rVV10": 2.02, "rev-vdW-DF2": 1.98, "optB88-vdW": 1.91, "HSE06-D3(BJ)": 2.21, "ωB97M-V": 2.35, "spread": "0.44 eV (22%)"}, "reaction_energy_with_the_by_product_in_the_gas_eV": {"r²SCAN+rVV10": 1.98, "rev-vdW-DF2": 1.89, "optB88-vdW": 1.57, "HSE06-D3(BJ)": 1.96, "ωB97M-V": 2.02, "spread": "0.45 eV (23%)"}, "desorption_barrier_of_the_by_product_eV": {"r²SCAN+rVV10": 1.73, "rev-vdW-DF2": 1.62, "optB88-vdW": 1.71, "HSE06-D3(BJ)": 1.57, "ωB97M-V": 1.57, "spread": "0.16 eV (9%)"}, "vibrations": "calculated", "log10_prefactor_per_second_at_250_C": 12.2, "notes_on_the_results": {"doubts": ["A stretch of its way has no located saddle, and a higher one may lie there."]}}}}, "inhibitor_on_the_clean_surfaces": {"Co(0001)": {"cell": "0.84 nm², 64 atoms before the gas, 3×3 k-points and 510 eV", "whole_molecule": {"held_by": "3 bonds between its C and the face's Co and 1 bond between its N and the face's Co", "shortest_distances_Å": {"its C to the face's Co": 2.02, "its N to the face's Co": 2.14}, "its_most_stretched_bond": "C–C, by 4%", "bader_charge_of_the_bound_molecule_e": -0.48, "binding_energy_eV": {"r²SCAN+rVV10": -2.09, "rev-vdW-DF2": -1.81, "optB88-vdW": -1.62, "spread": "0.47 eV (22%)"}, "vibrations": "calculated", "desorption": {"log10_prefactor_per_second_at_250_C": 18.7, "log10_rate_constant_per_second": {"r²SCAN+rVV10": [-6.0, -1.2, 2.0], "rev-vdW-DF2": [-2.6, 1.5, 4.3], "optB88-vdW": [-0.4, 3.3, 5.8], "spread": [5.6, 4.5, 3.8]}}}, "fastest_reaction_by_r²SCAN+rVV10_at_250_C": {"equation": "aniline → NHPh* + H*, by N–H scission", "doubts": ["Some of these results are doubtful; see the notes after them."], "sort": "scission of its N–H bond", "lengths_at_its_top_Å": {"N–H, parting": 1.51}, "bader_charge_of_the_gas's_atoms_at_its_end_e": -1.28, "barrier_eV": {"r²SCAN+rVV10": 0.9, "rev-vdW-DF2": 0.83, "optB88-vdW": 0.85, "spread": "0.07 eV (8%)"}, "top_eV": {"r²SCAN+rVV10": -1.19, "rev-vdW-DF2": -0.98, "optB88-vdW": -0.77, "spread": "0.42 eV (35%)"}, "vibrations": "calculated", "log10_prefactor_per_second_at_250_C": 13.1, "notes_on_the_results": {"doubts": ["By r²SCAN+rVV10 at 250 °C its H could return within a second, so its rate holds only if that H is carried off.", "Its reaction energy is that of a lower form of the product, to which no way was calculated."]}}, "log10_rate_of_the_fastest_reaction_per_site_per_second": {"r²SCAN+rVV10": [4.5, 5.3, 5.3], "rev-vdW-DF2": [5.1, 5.4, 5.3], "optB88-vdW": [5.0, 5.4, 5.3], "spread": [0.6, 0.1, 0.0]}, "other_reactions": [{"equation": "aniline → C₆H₆N* + H*, by C–H scission"}]}, "SiOCH": {"cell": "1.45 nm², 109 atoms before the gas, 1×1 k-points and 540 eV", "whole_molecule": {"held_by": "1 hydrogen bond between its N and the face's H and 1 hydrogen bond between its H and the face's O", "shortest_distances_Å": {"its N to the face's H": 1.87, "its H to the face's O": 2.24}, "bader_charge_of_the_bound_molecule_e": 0.06, "binding_energy_eV": {"r²SCAN+rVV10": -0.93, "rev-vdW-DF2": -0.91, "optB88-vdW": -1.13, "HSE06-D3(BJ)": -1.05, "ωB97M-V": -0.98, "spread": "0.22 eV (24%)"}, "vibrations": "calculated", "desorption": {"log10_prefactor_per_second_at_250_C": 17.6, "log10_rate_constant_per_second": {"r²SCAN+rVV10": [7.8, 9.7, 10.9], "rev-vdW-DF2": [8.1, 9.9, 11.1], "optB88-vdW": [5.4, 7.8, 9.3], "HSE06-D3(BJ)": [6.3, 8.5, 9.9], "ωB97M-V": [7.2, 9.2, 10.5], "spread": [2.7, 2.1, 1.8]}}}, "fastest_reaction_by_r²SCAN+rVV10_at_250_C": {"equation": "aniline → NHPh* + H*, by N–H scission, opening one of the face's Si–O bonds", "doubts": ["Some of these results are doubtful; see the notes after them."], "sort": "scission of its N–H bond", "lengths_at_its_top_Å": {"N–H, parting": 1.48, "O–Si, parting": 1.95, "H–O, forming": 1.08, "N–Si, forming": 1.84}, "bader_charge_of_the_gas's_atoms_at_its_end_e": -0.11, "barrier_eV": {"r²SCAN+rVV10": 1.51, "rev-vdW-DF2": 1.56, "optB88-vdW": 1.6, "HSE06-D3(BJ)": 1.48, "ωB97M-V": 1.52, "spread": "0.12 eV (8%)"}, "top_eV": {"r²SCAN+rVV10": 0.58, "rev-vdW-DF2": 0.65, "optB88-vdW": 0.48, "HSE06-D3(BJ)": 0.43, "ωB97M-V": 0.53, "spread": "0.22 eV (38%)"}, "vibrations": "calculated", "log10_prefactor_per_second_at_250_C": 12.2, "notes_on_the_results": {"doubts": ["By r²SCAN+rVV10 at 250 °C its product mostly falls back, so its rate rests on the assumed further step, and would be higher if that is quicker."]}}, "log10_rate_of_the_fastest_reaction_per_site_per_second": {"r²SCAN+rVV10": [-7.3, -8.1, -7.2], "rev-vdW-DF2": [-9.6, -8.7, -7.4], "optB88-vdW": [-7.5, -7.0, -5.9], "HSE06-D3(BJ)": [-6.1, -7.3, -6.7], "ωB97M-V": [-6.7, -7.5, -7.1], "spread": [3.5, 1.7, 1.5]}, "other_reactions": [{"equation": "OH* + aniline → NHPh* + H₂O", "r²SCAN+rVV10": {"reaction_energy_with_the_by_product_in_the_gas_eV": 0.24}}]}}, "inhibitor_layers": {"Co(0001)": {"form": "a layer of C₆H₆N from aniline, held by N–Co and C–Co bonds (aniline → C₆H₆N* + ½ H₂)", "molecules_in_the_cell": 3, "molecules_per_nm2": 2.0, "height_Å": 2.6, "bonds_to_the_face": {"N–Co": {"for_each_molecule": 2.0, "mean_Å": 2.08}, "C–Co": {"for_each_molecule": 5.0, "mean_Å": 2.14}}, "share_of_the_face_hidden_from_above": 0.78, "widest_opening_from_above_Å": 2.1, "widest_opening_with_one_missing_Å": 7.0, "energy_of_adding_the_first_eV": {"r²SCAN+rVV10": -1.77, "rev-vdW-DF2": -1.46, "optB88-vdW": -1.27, "spread": "0.50 eV (28%)"}, "loss_by_H₂": {"equation": "C₆H₆N* + H₂ → aniline + H*", "doubts": ["Some of these results are doubtful; see the notes after them."], "top_eV": {"r²SCAN+rVV10": 0.36, "rev-vdW-DF2": 0.34, "optB88-vdW": 0.38, "spread": "0.04 eV (11%)"}, "reaction_energy_with_the_by_product_in_the_gas_eV": {"r²SCAN+rVV10": 0.44, "rev-vdW-DF2": 0.56, "optB88-vdW": 0.47, "spread": "0.12 eV (27%)"}, "vibrations": "calculated", "log10_rate_per_molecule_per_second": {"r²SCAN+rVV10": [-1.0, -0.2, 0.4], "rev-vdW-DF2": [-0.8, 0.0, 0.6], "optB88-vdW": [-1.4, -0.5, 0.2], "spread": [0.6, 0.5, 0.4]}, "notes_on_the_results": {"doubts": ["This is of H₂'s binding. No bound state of the whole molecule was found.", "The layer is crowded, in that its weakest molecule gains 0.4 eV less than a lone one in r²SCAN+rVV10. Any one molecule's loss can relieve that, so a fast loss may only thin the layer."]}}}, "SiOCH": {"form": "a layer of C₆H₆N and H from aniline, held by N–Si bonds, in which each molecule has opened one of the face's own bonds (aniline → C₆H₆N* + H*)", "doubts": ["Some of these results are doubtful; see the notes after them."], "height_Å": 5.3, "bonds_to_the_face": {"N–Si": {"for_each_molecule": 1.0, "mean_Å": 1.73}}, "hydrogen_bonds": {"the face's O–H to its N": {"for_each_molecule": 0.2, "mean_Å": 1.81}}, "share_of_the_face_hidden_from_above": 0.88, "widest_opening_from_above_Å": 2.2, "widest_opening_with_one_missing_Å": 3.1, "face's_protons_left_in_the_cell": {"O–H": 8}, "energy_of_adding_the_first_eV": {"r²SCAN+rVV10": -0.95, "rev-vdW-DF2": -0.88, "optB88-vdW": -1.04, "HSE06-D3(BJ)": -1.04, "ωB97M-V": -0.98, "spread": "0.16 eV (17%)"}, "notes_on_the_results": {"doubts": ["By r²SCAN+rVV10 this form wouldn't be taken up in 100 s at 100 Pa and then stay for a second, between 100 and 300 °C, so the layer may not form.", "Its first molecule's energy is -0.95 eV in r²SCAN+rVV10, where the separate calculation of its reactions on the clean face gave -0.54, at another site or in another pose or cell.", "The layer with a hole lies 0.5 eV above the best packing of as many molecules, and one of its face's atoms is 3.3 Å from its place on the clean face. So the hole may be more reactive than a site that was never filled."]}}}, "precursor_on_a_full_layer": {"Co(0001)": {"cell": "1.47 nm², with 151 atoms in the slab and its layer, 2×2 k-points and a cutoff of 510 eV", "doubts": ["Some of these results are doubtful; see the notes after them."], "whole_molecule": {"held_by": "no bond or hydrogen bond, going by distances", "shortest_distances_Å": {"its H to an inhibitor's H": 2.0}, "height_of_its_Ru_above_the_undisturbed_layer's_highest_heavy_atom_Å": 2.9, "bader_charge_of_the_bound_molecule_e": -0.02, "binding_energy_eV": {"r²SCAN+rVV10": -0.87, "rev-vdW-DF2": -1.0, "optB88-vdW": -1.29, "spread": "0.42 eV (48%)"}, "vibrations": "estimated", "desorption": {"log10_prefactor_per_second_at_250_C": 18.2, "log10_rate_constant_per_second": {"r²SCAN+rVV10": [9.2, 10.9, 12.1], "rev-vdW-DF2": [7.6, 9.7, 11.1], "optB88-vdW": [4.2, 6.9, 8.7], "spread": [5.0, 4.0, 3.4]}}}, "fastest_reaction_by_r²SCAN+rVV10_at_250_C": {"equation": "Ru(EtCp)₂ → C₁₄H₁₇Ru* + H*, by C–H scission", "doubts": ["Some of these results are doubtful; see the notes after them."], "sort": "scission of one of its C–H bonds", "lengths_at_its_top_Å": {"C–H, parting": 1.57}, "barrier_eV": {"r²SCAN+rVV10": 1.31, "rev-vdW-DF2": 1.13, "optB88-vdW": 1.27, "spread": "0.18 eV (14%)"}, "top_eV": {"r²SCAN+rVV10": 0.44, "rev-vdW-DF2": 0.13, "optB88-vdW": -0.02, "spread": "0.46 eV (105%)"}, "reaction_energy_eV": {"r²SCAN+rVV10": -0.89, "optB88-vdW": -1.19}, "vibrations": "estimated", "log10_prefactor_per_second_at_250_C": 12.9, "notes_on_the_results": {"doubts": ["The search moved inhibitors by up to 4.8 Å across the face, and the energies include that. No barrier to those moves was calculated, so the layer may block more than this shows."]}}, "log10_rate_of_the_fastest_reaction_per_site_per_second": {"r²SCAN+rVV10": [-5.6, -4.8, -4.3], "rev-vdW-DF2": [-1.9, -1.8, -1.8], "optB88-vdW": [-0.4, -0.4, -0.5], "spread": [5.2, 4.4, 3.8]}, "other_reactions": [{"equation": "[C₆H₅N]H* + Ru(EtCp)₂ → [C₆H₅N]Ru(EtCp)* + EtCpH, where the inhibitor's group is in square brackets", "r²SCAN+rVV10": {"top_eV": 1.79, "reaction_energy_with_the_by_product_in_the_gas_eV": 0.43}}], "notes_on_the_results": {"doubts": ["The search moved inhibitors by up to 2.2 Å across the face, and the energies include that. No barrier to those moves was calculated, so the layer may block more than this shows."]}}, "SiOCH": "It wasn't calculated, since this layer isn't shown to stay at any of these temperatures, by any of the methods."}, "precursor_on_a_layer_with_one_molecule_missing": {"Co(0001)": {"cell": "1.47 nm², with 138 atoms in the slab and its layer, 2×2 k-points and a cutoff of 510 eV", "whole_molecule": {"held_by": "no bond or hydrogen bond, going by distances", "shortest_distances_Å": {"its H to the face's Co": 2.41}, "height_of_its_Ru_above_the_undisturbed_layer's_highest_heavy_atom_Å": 2.3, "bader_charge_of_the_bound_molecule_e": -0.11, "binding_energy_eV": {"r²SCAN+rVV10": -1.24, "rev-vdW-DF2": -0.87, "optB88-vdW": -1.19, "spread": "0.37 eV (30%)"}, "vibrations": "estimated", "desorption": {"log10_prefactor_per_second_at_250_C": 18.2, "log10_rate_constant_per_second": {"r²SCAN+rVV10": [4.8, 7.4, 9.1], "rev-vdW-DF2": [9.2, 11.0, 12.1], "optB88-vdW": [5.4, 7.9, 9.5], "spread": [4.4, 3.6, 3.0]}}}, "fastest_reaction_by_r²SCAN+rVV10_at_250_C": {"equation": "Ru(EtCp)₂ → C₁₄H₁₇Ru* + H*, by C–H scission", "doubts": ["Some of these results are doubtful; see the notes after them."], "sort": "scission of one of its C–H bonds", "lengths_at_its_top_Å": {"C–H, parting": 1.57}, "barrier_eV": {"r²SCAN+rVV10": 0.54, "rev-vdW-DF2": 0.29, "optB88-vdW": 0.48, "spread": "0.25 eV (46%)"}, "top_eV": {"r²SCAN+rVV10": -0.7, "rev-vdW-DF2": -0.58, "optB88-vdW": -0.71, "spread": "0.13 eV (19%)"}, "reaction_energy_eV": {"r²SCAN+rVV10": -1.6, "rev-vdW-DF2": -1.29, "optB88-vdW": -1.42, "spread": "0.31 eV (19%)"}, "vibrations": "estimated", "log10_prefactor_per_second_at_250_C": 13.5, "notes_on_the_results": {"doubts": ["By r²SCAN+rVV10 at 250 °C its H could return within a second, so its rate holds only if that H is carried off.", "Its saddle wasn't followed down to the reactants and the products."]}}, "log10_rate_of_the_fastest_reaction_per_site_per_second": {"r²SCAN+rVV10": [4.2, 4.1, 4.1], "rev-vdW-DF2": [4.2, 4.1, 4.0], "optB88-vdW": [4.2, 4.1, 4.1], "spread": [0.0, 0.0, 0.1]}, "other_reactions": [{"equation": "[C₆H₅N]H* + Ru(EtCp)₂ → [C₆H₅N]Ru(EtCp)* + EtCpH, where the inhibitor's group is in square brackets", "r²SCAN+rVV10": {"top_eV": 1.34, "reaction_energy_with_the_by_product_in_the_gas_eV": -0.67}}]}, "SiOCH": "It wasn't calculated, since this layer isn't shown to stay at any of these temperatures, by any of the methods."}, "comparison": {"about": "These are calculated steps on ideal slabs, and no forecast of whether or where a film grows, even where the methods agree. A rule that we built on such steps called 22 of 50 published cases of selective deposition rightly (44%), where always saying “no selectivity” gets 25. What follows comes from the same states as the rates above. The precursor's uptake is how often an empty site gains it for at least a second. Where the bound molecule stays that long, every collision is assumed to count, less any that a calculated saddle before that state turns back. Otherwise it's the collisions times the chance of its likeliest reaction that leaves its central atom there. It has a range where a product can fall back or carry that atom off, or where the whole molecule, if it ignored its neighbours, would fill most sites but leaves within a second, as the further step that uses that state up takes a second or no time. Where r²SCAN+rVV10 has a by-product leave within that second, its calculated exit is the further step, and gives no range. By our own criterion the inhibitor stays where a lone molecule takes the layer's form within 100 s at 100 Pa, and then can't return to the gas within a second. A form that loses an H to a metal, or an acidic one to a bare metallic nitride's N or a metal's adsorbed O (whose hop to the metal is assumed), stays instead unless it's over 0.2 eV uphill in free energy, with that H adsorbed or gone as H₂ at 0.1 Pa, and always where we lack the H's energy. The layer is then taken to be complete, unless heat removes one of its molecules, or takes one over the top of a scission on a metal (other than a β hydrogen's), within a second, which may only thin it, and the precursor then has no rate. Nor has it where a form that wouldn't last crosses such a top, or loses one of two fragments other than H, sooner than it returns to the gas. Otherwise, where no form stays the surface is taken to be clean, though a few molecules may still break there, and where only another form does, whose layer wasn't calculated, the precursor has no rate. A layer is full by our own cut-off on what a further molecule gains, and a missing molecule's site is as it was before the inhibitor came. Further bonds, cross-links and reactions of a molecule's leftover ligands are left out, and only a few sorts of loss were searched. A form that has given off a by-product is assumed not to return, though on a hydroxylated oxide it might, by taking a neighbouring OH's proton.", "the_inhibitor's_fate": {"Co(0001)": {"note": "These leave out its decomposition, which has no calculated rate.", "r²SCAN+rVV10": ["stays unless it decomposes", "stays unless it decomposes", "stays unless it decomposes"], "rev-vdW-DF2": ["stays unless it decomposes", "stays unless it decomposes", "stays unless it decomposes"], "optB88-vdW": ["stays unless it decomposes", "stays unless it decomposes", "stays unless it decomposes"]}, "SiOCH": {"r²SCAN+rVV10": ["doesn't stay by the paths that were found", "doesn't stay by the paths that were found", "doesn't stay"], "rev-vdW-DF2": ["doesn't stay by the paths that were found", "doesn't stay by the paths that were found", "doesn't stay"], "optB88-vdW": ["doesn't stay by the paths that were found", "doesn't stay by the paths that were found", "doesn't stay"], "HSE06-D3(BJ)": ["doesn't stay by the paths that were found", "doesn't stay by the paths that were found", "doesn't stay"], "ωB97M-V": ["doesn't stay by the paths that were found", "doesn't stay by the paths that were found", "doesn't stay"]}}, "log10_of_the_precursor's_uptake_on_Co(0001)_over_that_on_SiOCH": {"without the inhibitor": {"r²SCAN+rVV10": ["18.8 to 22.8", 18.6, 15.3], "rev-vdW-DF2": ["18.7 to 21.6"], "optB88-vdW": ["14.3 to 18.0", 14.1, 11.1]}}, "at_250_C": {"the inhibitor": "By r²SCAN+rVV10, on Co(0001) the inhibitor stays unless it decomposes, and on SiOCH it doesn't stay by the paths that were found. On Co(0001) H₂ removes a better-held molecule of the layer in about 10^0 s (C₆H₆N* + H₂ → aniline + H*, +0.4 eV), which may only thin it, as it's crowded. What that leaves can differ from the calculated gap. On Co(0001) no rate is given for the layer's loss by heat. ", "without the inhibitor": "By r²SCAN+rVV10, on Co(0001) the precursor is taken up by reacting (Ru(EtCp)₂ → Ru(EtCp)* + EtCp*), at about 10^4 s⁻¹. On Co(0001) part of that reaction's way has no calculated top, so the rate may be too high. On SiOCH the precursor is taken up by reacting (O–H* + Ru(EtCp)₂ → O–Ru(EtCp)* + EtCpH), at under 10^-10 s⁻¹. On SiOCH part of that reaction's way has no calculated top, so the rate may be too high. Its calculated uptake is at least tenfold faster on Co(0001) by all 3 methods."}}, "run_times": {"about": "Measured hours of all the calculations that this pair draws on, most of which other records share. A card is a GPU.", "programs": ["dft", "dft", "PET-MAD-S 1.6.0", "PET-OMat-S 1.0.0", "simple-dftd3 1.7"], "r²SCAN+rVV10": {"core_hours": 2283.23, "card_hours": 1.53}, "rev-vdW-DF2": {"core_hours": 140.95}, "optB88-vdW": {"core_hours": 132.26}, "HSE06-D3(BJ)": {"core_hours": 0.24, "card_hours": 0.1}, "ωB97M-V": {"core_hours": 0.56, "card_hours": 0.22}, "searches, and other runs": {"core_hours": 505.51, "card_hours": 0.29}}}